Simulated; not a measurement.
{"property": "XPS core-level shifts at a defect", "host": "rutile SnO₂", "formula": "SnO2", "space_group": "P4_2/mnm", "defect": "Sb on a site of Sn next to Zn on a site of Sn", "symbol": "Sb_Sn–Zn_Sn(-1)", "charge": -1, "series": ["Core-level shifts of Sb in rutile SnO₂", "Core-level shifts of Zn in rutile SnO₂", "Core-level shifts of the host's atoms around a guest on a site of Sn next to Zn on a site of Sn in rutile SnO₂"], "method": "Every value is calculated by DFT, and not measured, in the plane-wave PAW program VASP 6.6.1. The cell has 120 sites, on a lattice from r²SCAN in our DFT code, with one mean-value k-point, a cutoff of 410 eV, a finer grid for the density than usual and the PAW files O, Sb_d_GW, Sn_d and Zn. The start is the lowest state of this charge in an earlier search of many sites, shapes and spins, in r²SCAN and HSE06. Its relaxation is in the meta-GGA r²SCAN, as a closed shell. That state's bonds, charges and core levels are used to choose at most three atoms, within 5.5 Å of the defect. On that structure, r²SCAN, the screened hybrid HSE06 and the GGA PBEsol give each one's binding energy as the difference of two total energies (ΔSCF), without and with a whole core hole. Its electron leaves the cell, the valence electrons relax, and the atoms and the other core electrons are held. The hole has no spin, and there is no spin–orbit coupling. Such an energy holds a constant of the PAW file, so only its shift is given, from a reference in the same supercell. Our own code aligns each cell with the perfect one by its far atoms' core levels, and takes out the potential of a charged defect's images, as Kumagai and Oba's point charges (Phys. Rev. B 89, 195205) in the crystal's calculated static permittivity. Bader charges are from critic2, with the smooth valence density summed in the whole density's basins, so they can differ from all-electron ones. The warm-ups start from neutral atoms' density, which in a charged cell draws a harmless warning from VASP's mixer (BRMIX).", "definitions": "A positive shift is to a higher binding energy. It's that between two peaks of one sample, with one Fermi level, in the limit of few defects. A defect that moves the Fermi level also moves all the peaks together, which isn't counted. A charged defect's own potential is counted, with no screening by free carriers or by a nearby defect of the other sign. The initial-state part is from the Kohn–Sham core level in the ground state, and the screening part is the rest, which is negative where the electrons screen the hole better than at the reference. The final state is the one that an SCF with a closed shell reached, and there are no satellites, widths or intensities. Few atoms lie beside a dilute defect, so a shift doesn't show that its peak could be seen. A small v is a vacancy.", "lab_check": "This method missed its lab check, whose mark was a mean miss of 25%. On 36 shifts of a host's atom with one or two known bonds changed, r²SCAN's mean miss was 0.63 eV, or 56% of the measured shifts' mean size (59% in HSE06 and 52% in PBEsol). Of the 34 that were measured at 0.3 eV or more, it gave 33 the right sign and 1 almost no shift, but it gave the smaller shift of Si–H in silicon the wrong sign. All are lines of O, C, Si, Ge or As, so no metal's line was checked, and none was measured at a lone defect in a bulk crystal. They are of the same bond at a surface, at an interface or in a film, where its strain, screening and charge differ. Our shift was too large in 13 of the 14 where our defect was charged (mostly O–H), and too small in 15 of the 22 where it was neutral. On 6 shifts between two forms of a guest, mostly in heavily doped or implanted samples, r²SCAN's mean miss was 2.55 eV (89%), with every sign right. Most of that miss is from two shifts in SiO₂ between forms of opposite charge, which it made about 2.5 times too large.", "known_error": "In our tests in r²SCAN, a cell about twice as large moved 35 shifts at 16 charged defects by a mean 0.02 eV (1.5% of their mean size) and at most 0.08, and 12 shifts at 6 neutral ones by a mean 0.04 eV (6%) and at most 0.15, at a deep defect in silicon. A cutoff of 600 eV with harder PAW files for the light elements moved 20 shifts by a mean 0.01 eV (0.7%). Like atoms' core levels in the perfect cells differ by up to 0.04 eV, and mostly by under 0.01, so a shift of under 0.1 eV means little. Searching 61 defects again, with three times the random moves, found a lower state at 7 of their 183 stable charges (4%).", "lines": [{"line": "Sb 3d", "atom": "Sb1", "which": "the defect's own Sb", "neighbours_in_r²SCAN": "6 O at 1.94 to 2.04 Å", "Bader_charge_in_r²SCAN_e": 3.06, "against": "the line of Sb_Sn(+1) in the same crystal", "shift_eV": {"r²SCAN": -0.98, "HSE06": -0.99, "PBEsol": -0.93}, "agreement_between_methods": "The three methods agree on the sign. They span 0.06 eV, or 6% of their mean size.", "parts_in_r²SCAN_eV": {"initial_state": -0.99, "screening": 0.01}, "alignment_and_images_included_in_r²SCAN_eV": -0.77, "reference_sites_in_r²SCAN": [{"neighbours": "6 O at 2.00 Å", "Bader_charge_e": 3.07}]}, {"line": "Zn 2p", "atom": "Zn2", "which": "the defect's own Zn", "neighbours_in_r²SCAN": "6 O at 2.07 to 2.18 Å", "Bader_charge_in_r²SCAN_e": 1.43, "against": "the line of Zn_Sn(-2) in the same crystal", "shift_eV": {"r²SCAN": 0.56, "HSE06": 0.56, "PBEsol": 0.52}, "agreement_between_methods": "The three methods agree on the sign. They span 0.04 eV, or 7% of their mean size.", "parts_in_r²SCAN_eV": {"initial_state": 0.55, "screening": 0.01}, "alignment_and_images_included_in_r²SCAN_eV": 0.29, "reference_sites_in_r²SCAN": [{"neighbours": "6 O at 2.08 to 2.11 Å", "Bader_charge_e": 1.43}]}, {"line": "O 1s", "atom": "O3", "which": "the O whose bonds the defect changes most, or one of several such, which is on or near a site of its own, 1.9 Å from the nearest part of the defect", "neighbours_in_r²SCAN": "1 Sb at 1.94 Å, 1 Sn at 2.04 Å and 1 Zn at 2.18 Å", "Bader_charge_in_r²SCAN_e": -1.27, "against": "the line of O in the perfect crystal", "shift_eV": {"r²SCAN": -0.64, "HSE06": -0.64, "PBEsol": -0.59}, "agreement_between_methods": "The three methods agree on the sign. They span 0.05 eV, or 8% of their mean size.", "parts_in_r²SCAN_eV": {"initial_state": -0.62, "screening": -0.02}, "alignment_and_images_included_in_r²SCAN_eV": -0.5, "reference_sites_in_r²SCAN": [{"neighbours": "3 Sn at 2.06 to 2.07 Å", "Bader_charge_e": -1.29}]}], "structure_in_r²SCAN": {"shape": "One Sb lies on a 6-fold site of Sn, with 6 O at 1.94 to 2.04 Å. One Zn lies on a 6-fold site of Sn, with 6 O at 2.07 to 2.18 Å. Those two atoms are 3.19 Å apart.", "largest_force_eV_per_Å": 0.04, "nearest_and_most_shifted_atoms": {"columns": "atom, x, y and z (Å from the defect's middle), Bader charge (e), and initial-state shift (eV; O 1s, Sb 3d, Sn 3d and Zn 2p) from its own site in the perfect crystal, or for one of the defect's own atoms from its reference", "rows": ["Sb1 0.000 0.001 -1.594 +3.06 -0.99", "Zn2 0.001 -0.001 1.595 +1.43 +0.55", "O3 -0.919 0.923 -0.150 -1.27 -0.62", "O4 0.918 -0.922 -0.149 -1.27 -0.62", "O5 1.426 1.419 -1.654 -1.29 +0.03", "O6 -1.427 -1.418 -1.654 -1.29 +0.03", "O7 0.902 -0.903 -3.181 -1.29 +0.14", "O8 -0.902 0.905 -3.181 -1.29 +0.14", "O9 -1.460 -1.460 1.556 -1.26 -1.00", "O10 1.460 1.459 1.556 -1.26 -1.00", "O11 0.933 -0.939 3.199 -1.28 -1.20", "O12 -0.934 0.940 3.198 -1.28 -1.20", "Sn13 -0.001 0.001 4.712 +2.58 -0.68", "Sn14 0.000 0.001 -4.849 +2.57 -0.05", "O15 3.302 -1.461 1.548 -1.29 -0.34", "O16 1.453 -3.309 1.549 -1.29 -0.33", "Sn17 2.339 -2.347 3.164 +2.57 -0.46"]}, "references": {"Sb_Sn(+1)": "One Sb lies on a 6-fold site of Sn, with 6 O at 2.00 Å.", "Zn_Sn(-2)": "One Zn lies on a 6-fold site of Sn, with 6 O at 2.08 to 2.11 Å."}, "primitive_cell_Å": ["0.0000 0.0000 3.2007", "4.7596 0.0000 0.0000", "0.0000 4.7596 0.0000"], "supercell_matrix": [[-2, 2, -1], [2, -1, -2], [-2, -2, 1]], "nearest_image_Å": 12.4}, "run_times": ["r²SCAN relaxation in VASP, with core levels and a triplet's single point, 3 runs (120 atoms): 660 to 734 s each on 16 vCPUs (AMD EPYC).", "r²SCAN relaxation of the perfect cell in VASP, with core levels (120 atoms): 289 s on 16 vCPUs (AMD EPYC).", "r²SCAN single point in VASP, and its Bader charges in critic2, 4 runs (120 atoms): 296 to 445 s each on 16 vCPUs (Intel Xeon).", "r²SCAN single points without a core hole and with each, in VASP, from a semilocal warm-up, 4 runs (120 atoms): 353 to 1,283 s each on 16 vCPUs (AMD EPYC).", "HSE06 single point without a core hole, in VASP, from a semilocal warm-up, 4 runs (120 atoms): 820 to 1,074 s each on 16 vCPUs (AMD EPYC).", "HSE06 single point with a core hole, in VASP, from a semilocal warm-up, 6 runs (120 atoms): 551 to 1,254 s each on 16 vCPUs (AMD EPYC, Intel Xeon).", "PBEsol single points without a core hole and with each, in VASP, from a semilocal warm-up, 4 runs (120 atoms): 227 to 807 s each on 16 vCPUs (AMD EPYC).", "PBEsol single point without a core hole, in VASP, from a semilocal warm-up (120 atoms): 115 s on 16 vCPUs (AMD EPYC)."]}